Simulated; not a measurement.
{"material": "amorphous B₈₀Si₁₁N₉ at 1.850 g/cm³", "nominal_atomic_percent": {"B": 80.0, "N": 9.0, "Si": 11.0}, "how_its_cells_were_made": "Learned potentials (NEPs) cooled 6 melts of about 100 atoms (starting temperature 2500 to 3100 K) at 5.5 to 6.7 K/ps, at the stated density. Of several coolings of each, the amorphous one of lowest energy was annealed by the learned potential PET-MAD. The amorphous ones were 5 from NEP89 and 1 from the NEP fitted to PBEsol. VASP, in r²SCAN+rVV10 without spin, then relaxed each glass's atoms at 0 K. Springs hindered gas molecules from forming while it was hot. The density is an input. So fast a quench leaves far more dangling bonds than a real film has, and the composition may really crystallise or unmix.", "cell": "Number 4 of 5. One cell's values scatter about the glass's.", "atoms_in_the_cell": {"B": 79, "N": 9, "Si": 11}, "structure": {"method": "A learned potential's quench, last relaxed in r²SCAN+rVV10 by our DFT code.", "cubic_cell_side_angstrom": 10.498, "positions_angstrom": {"B": [[8.89, 5.36, 6.93], [0.18, 1.06, 6.02], [9.35, 1.75, 8.6], [9.97, 0.06, 8.63], [1.45, 5.25, 7.28], [9.72, 8.38, 10.15], [10.23, 0.42, 1.21], [8.58, 7.24, 0.9], [8.36, 2.8, 2.26], [2.17, 5.26, 2.59], [8.61, 6.98, 7.57], [7.29, 4.73, 7.08], [8.6, 9.59, 9.34], [1.1, 2.94, 10.14], [10.11, 9.59, 3.96], [8.42, 0.32, 1.38], [2.82, 2.5, 9.71], [0.6, 5.94, 8.81], [9.13, 3.45, 0.87], [1.26, 0.08, 8.88], [10.35, 4.6, 7.82], [9.45, 0.18, 2.79], [1.47, 5.52, 5.5], [7.29, 3.12, 7.29], [1.94, 6.92, 6.51], [0.85, 5.78, 1.5], [0.19, 10.16, 10.18], [0.03, 2.33, 4.81], [9.41, 10.38, 5.61], [2.58, 5.32, 0.96], [10.01, 7.34, 8.82], [9.19, 0.76, 10.2], [0.26, 2.31, 1.07], [6.26, 1.13, 3.45], [0.47, 9.04, 0.81], [2.34, 6.87, 1.48], [0.39, 4.67, 2.93], [7.22, 8.94, 8.02], [9.63, 7.35, 4.39], [9.3, 1.88, 3.48], [0.36, 4.05, 4.71], [0.1, 3.01, 8.56], [0.27, 1.41, 2.72], [10.33, 5.12, 6.0], [0.69, 8.29, 6.3], [0.5, 9.89, 5.41], [1.28, 0.91, 4.56], [0.95, 7.77, 7.95], [8.9, 9.63, 7.57], [7.87, 0.4, 6.09], [0.93, 7.74, 1.95], [3.98, 1.22, 5.33], [9.31, 5.72, 8.65], [3.05, 3.88, 1.65], [10.06, 3.22, 2.4], [8.2, 8.78, 0.39], [9.02, 1.57, 5.27], [9.79, 8.2, 7.3], [2.06, 8.35, 0.73], [8.0, 1.69, 7.52], [6.01, 2.42, 4.82], [5.98, 6.87, 7.22], [2.0, 9.11, 8.23], [9.8, 2.6, 10.08], [1.97, 4.61, 4.12], [0.4, 1.37, 7.71], [7.49, 2.11, 5.93], [2.1, 9.81, 10.28], [1.62, 2.02, 8.68], [9.51, 6.94, 6.0], [0.68, 6.98, 5.19], [1.2, 5.3, 10.3], [5.06, 4.38, 7.94], [7.59, 10.37, 0.01], [7.84, 1.16, 2.75], [0.28, 8.04, 3.52], [3.43, 7.71, 6.82], [2.53, 4.07, 10.33], [6.28, 0.58, 5.26]], "N": [[7.22, 7.56, 7.63], [5.99, 5.37, 7.41], [4.9, 7.68, 6.72], [6.02, 9.74, 8.2], [2.68, 1.33, 4.69], [3.65, 2.9, 2.44], [4.59, 2.58, 5.15], [3.19, 9.06, 7.45], [4.94, 0.19, 5.8]], "Si": [[4.78, 1.56, 2.04], [6.59, 3.18, 2.94], [3.02, 4.12, 8.2], [8.52, 5.43, 10.49], [6.17, 2.76, 8.92], [3.74, 0.81, 10.48], [5.92, 0.43, 9.5], [3.16, 2.97, 4.16], [9.62, 6.56, 2.5], [4.82, 9.45, 7.02], [7.04, 3.61, 0.56]]}}, "density": {"method": "It's an input.", "g_per_cm3": 1.85}, "pressure": {"method": "The static pressure at that density, in r²SCAN+rVV10 by our DFT code.", "known_error": "It was within 1.5 GPa of VASP's in 19 films. It depends on the quench, and isn't a prediction of a deposited film's stress.", "gpa": -7.5}, "thermal_conductivity": {"method": "Calculated by the harmonic theory of Allen and Feldman, in r²SCAN+rVV10 without spin, by our plane-wave PAW DFT code. That relaxed the cell's atoms again at its volume, to 0.003 eV/Å, and found its force constants by perturbation theory, at 500 eV and the k-point (¼, ¼, ¼). They were interpolated to 4×4×4 wavevectors. The long-ranged forces of the Born charges are left out in this cell, where the filled and empty levels at that k-point, which may be a defect's, lie within 0.5 eV, and the levels there are smeared by 0.05 eV. A mode's diffusivity sums its couplings to the others by the heat flux, and we gave that sum's delta function a Gaussian's standard deviation of 1.8 meV, which is four spacings of the lower half of the modes. The modes have Bose–Einstein statistics, and the structure is frozen at every temperature. Anharmonicity, the long free paths of sound waves, any electrons' heat and a film's interfaces are left out.", "known_error": "It failed its check, and can read far too low. For 17 films of silicon nitride, silicon and carbon at room temperature, it gave a median 0.7 of the measured value, and 0.4 to 1.0 for eight in ten. It told them apart no better than one constant does. Hydrogenated silicon came out at a third of the measured value, and a bulk diamond-like carbon at under a tenth. Three carbon films read 0.8 to 1.5 at room temperature, and 0.4 to 0.9 at 100 K.", "cautions": ["Some of these results are doubtful; see the notes after them."], "at_300_k_w_per_m_k": 0.963, "along_x_y_and_z_at_300_k_w_per_m_k": [0.962, 0.988, 0.939], "by_temperature_w_per_m_k": {"100 K": 0.364, "150 K": 0.579, "200 K": 0.747, "250 K": 0.872, "300 K": 0.963, "400 K": 1.08, "500 K": 1.15, "600 K": 1.19}, "notes_on_the_results": {"cautions": ["In this cell, halving or doubling the Gaussian changes the value at 100 K by 16%."]}}, "notes_on_the_results": {"remarks": ["At this density 1 of the 6 melts ended with a large hole, or with no network that runs through the cell in all three directions, and is left out.", "The cells that count have small voids, as 4% of their volume lies over 2.5 Å from any atom."]}, "run_times": ["r²SCAN+rVV10 relaxation, perturbation theory and Allen–Feldman sums in our DFT code (99 atoms): 337 s on 16 vCPUs (AMD EPYC)."]}